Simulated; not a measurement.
{"formula": "CuRu2(P2O7)2", "space_group": "P-1", "property": "magnetic moments under pressure", "method": {"name": "r²SCAN, from cells of slightly less and more volume with the shape and atoms relaxed, at 0 K", "program": "dft", "known_error": "In our tests of r²SCAN on three strongly magnetic metals, the net moment's fall with pressure was within 12% of the measured one in two of them, but three times too small in YFe₂, and in 29 crystals whose d ln m/d ln V was 1 or more, another meta-GGA found no magnetic order in half, and typically differed by a factor of two in the rest."}, "notes": ["The remaining notes are on the crystal's structure and ground state.", "r²SCAN binds monovalent Cu in oxides too weakly against divalent Cu and the metal, by about 0.1 eV for each Cu atom in our test against measurement. So it makes Cu₂O unstable against CuO and Cu, though the real one is stable.", "Without a U, r²SCAN can turn an insulating oxide or halide with moments into a metal.", "r²SCAN can give a metal moments that are too large, or that the real one lacks, and can choose the wrong order."], "caution": "The crystal's structure or ground state is in some doubt; see the notes after the results.", "structure": {"cell": {"a": 4.82, "b": 6.767, "c": 8.178, "alpha": 92.75, "beta": 92.12, "gamma": 107.6}, "sites": [["Cu", "1a", 0, 0, 0], ["Ru", "1b", 0, 0, 0.5], ["Ru", "1e", 0.5, 0.5, 0], ["P", "2i", 0.0363, 0.66, 0.7695], ["P", "2i", 0.3833, 0.7471, 0.3134], ["O", "2i", 0.1467, 0.8473, 0.6707], ["O", "2i", 0.1241, 0.2858, 0.0804], ["O", "2i", 0.1772, 0.8804, 0.3216], ["O", "2i", 0.1961, 0.5125, 0.343], ["O", "2i", 0.2802, 0.5753, 0.817], ["O", "2i", 0.3839, 0.2151, 0.5496], ["O", "2i", 0.4869, 0.751, 0.1389]], "relaxed_in": "r²SCAN", "starting_structure": "a calculated one from the Materials Project"}, "values": {"log_moment_slope_with_log_volume": 0.05, "hydrostatic_bulk_modulus_GPa": 64.4}, "ground_state": {"method": "r²SCAN", "program": "dft", "energy_above_hull_meV_per_atom": 18, "magnetic_order": "ferromagnetic"}, "notes_on_the_results": {"notes": ["With 2% less and more volume (steps of 0.02 in ln V), and the shape and atoms relaxed, in the same magnetic order, the pressure changes by +1.21 and −1.36 GPa, which is a bulk modulus of 64.4 GPa. Each 1% of volume changes a by 0.36%, b by 0.05% and c by 0.42%, and the angles too.", "The integral of the spin density's size, which is 0.15 μB per atom, changes by −0.10% when squeezed and by +0.10% when stretched, so d ln m/d ln V is 0.05. The net moment doesn't change.", "The remaining notes are on the crystal's structure and ground state.", "The ground state's Fermi level lies about 0.8 eV below a gap of about 0.8 eV, with 3 holes between them for every 21 atoms.", "The ground state leaves out spin–orbit coupling, which is strong on Ru, and can change or remove the moments, and with them the order and any gap."]}, "run_times": {"this_property": ["r²SCAN relaxation in a fixed cell, 11 runs (21 atoms, 378 k-points, spin-polarised): from 2.0 min (2 steps) to 4.9 min (7 steps) on 16 vCPUs (AMD EPYC), summing to 38 min."]}}